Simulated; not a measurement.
{"formula": "C2H3CuO2", "space_group": "P2_1/m", "property": "Bader charges", "method": {"name": "r²SCAN+rVV10, with Bader's analysis of the density", "program": "our DFT code", "known_error": "In our tests on over 100 crystals, our DFT code's and VASP's mean charges of an element differed by 0.01 e in the median, and by about 0.3 e at most, in perchlorates, where our DFT code's match a calculation with all the electrons."}, "notes": ["Sites are numbered by element in the order of the structure's list, and are given only where an element's atoms differ by 0.05 e or more.", "A Bader charge is not an oxidation state: in a salt it's usually smaller, and in an alloy it also counts how the atoms share the space.", "Our own script averages the atoms' charges, and gives any maximum of the density on a bond between two like atoms of a non-metal or metalloid to those atoms.", "The remaining notes are on the crystal's structure and ground state.", "r²SCAN binds monovalent Cu in oxides too weakly against divalent Cu and the metal, by about 0.1 eV for each Cu atom in our test against measurement. So it makes Cu₂O unstable against CuO and Cu, though the real one is stable.", "r²SCAN+rVV10 puts Cu's and Ag's filled d levels too high, so such a compound's gap is typically 0.6 to 1.1 eV too narrow, and can close."], "values": {"mean_charges_e": {"Cu": 0.68, "H": 0.06, "C": 0.82, "O": -1.24}, "charges_of_unlike_sites_e": {"H1": 0.06, "H2": 0.02, "H3": 0.04, "H4": 0.08, "C1": 1.68, "C2": -0.02, "C3": -0.04, "C4": 1.65}, "mean_basin_volumes_Å3": {"Cu": 13.6, "H": 6.1, "C": 7.1, "O": 13.3}}, "structure": {"cell": {"a": 5.136, "b": 5.762, "c": 9.839, "beta": 92.63}, "sites": [["Cu", "2e", 0.0875, 0.25, 0.0405], ["Cu", "2e", 0.6618, 0.25, 0.9171], ["H", "2e", 0.4051, 0.25, 0.6259], ["H", "2e", 0.6399, 0.25, 0.4188], ["H", "4f", 0.1264, 0.0977, 0.559], ["H", "4f", 0.3811, 0.0984, 0.3287], ["C", "2e", 0.0741, 0.25, 0.7518], ["C", "2e", 0.1938, 0.25, 0.6161], ["C", "2e", 0.5088, 0.25, 0.3289], ["C", "2e", 0.6546, 0.25, 0.2008], ["O", "2e", 0.2226, 0.25, 0.8585], ["O", "2e", 0.5145, 0.25, 0.0899], ["O", "2e", 0.8277, 0.25, 0.7517], ["O", "2e", 0.9, 0.25, 0.2057]], "relaxed_in": "r²SCAN+rVV10", "starting_structure": "a measured one from the Crystallography Open Database"}, "ground_state": {"method": "r²SCAN+rVV10", "program": "our DFT code", "energy_above_hull_meV_per_atom": 153, "magnetic_order": "none"}, "notes_on_the_results": {"notes": ["The remaining notes are on the crystal's structure and ground state.", "Its volume ends 8% smaller and its cell's b ends 7% shorter than in the measured structure from which it began. The calculation leaves out thermal and zero-point expansion."]}, "run_times": {"this_property": ["Our DFT code, r²SCAN+rVV10 single point with Bader charges (32 atoms, 140 k-points): 19 s on 16 vCPUs (AMD EPYC)."]}}